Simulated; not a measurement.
{"formula": "Ti2N2S", "space_group": "P6_3/mmc", "property": "electron–phonon coupling and superconductivity", "method": {"name": "An attempt at harmonic phonons and their coupling to the electrons by linear response in r²SCAN, without spin–orbit coupling, and then at the isotropic Eliashberg equations, with an assumed μ* of 0.13, the conventional value (arXiv:cond-mat/9604124), which we take at the phonons' root mean square energy", "program": "dft"}, "notes": ["The DFT code relaxed the crystal again in r²SCAN, where its volume is the same. Linear response gave its harmonic phonons and their coupling to the electrons, on a mesh that stands for a supercell 12 Å wide. The electrons' smearing of 0.4 eV, with which the phonons were calculated, can hide a weak charge-density wave. For the sums over the Fermi surface, the phonons and their coupling were interpolated onto a much denser mesh."], "caution": "Some of these results are doubtful; see the notes after them.", "structure": {"cell": {"a": 3.389, "c": 12.107}, "sites": [["Ti", "4f", "1/3", "2/3", 0.1001], ["N", "4f", "1/3", "2/3", 0.568], ["S", "2b", 0, 0, 0.25]], "relaxed_in": "r²SCAN", "starting_structure": "a calculated one from the Alexandria database"}, "values": {"electron_phonon_coupling_lambda": null, "superconducting_temperature_K": null}, "ground_state": {"method": "r²SCAN", "program": "dft", "energy_above_hull_meV_per_atom": 34, "magnetic_order": "none"}, "notes_on_the_results": {"notes": ["No value is given. It is a semimetal or a poor metal, with a plasma energy of 0.5 eV in r²SCAN, whose few carriers depend too much on the functional and the mesh.", "The run's numbers follow all the same. They may be far off.", "Coupling: λ = 0.11, with 0.03 states per eV per atom at r²SCAN's Fermi level. The phonons that couple have a logarithmic mean of 32.3 meV and a root mean square of 47.2 meV, so λ⟨ω²⟩ = 244 meV². That product goes inversely as the mass of the atoms that move, so it weighs light atoms most, and compares the strength of scattering only between crystals of like masses. The highest phonon is 89.3 meV.", "Phonons under 34.0 meV give half of λ. By wavevector, the 2% of the zone that couples most strongly gives half. The three lowest of the 30 branches give 43%. By the atoms that move, Ti gives 0.03, N gives 0.05 and S gives 0.03.", "Transition: the isotropic Eliashberg equations give none down to 0.1 K with an assumed repulsion of μ* = 0.13, or even 0.10.", "The coupling makes the electrons 1 + λ = 1.11 times as heavy, and with that their heat capacity over the temperature is γ = 0.34 mJ/(mol K²) per formula unit. The bands alone give a plasma energy of E = 0.5 eV and a Fermi speed of v = 0.21 × 10⁶ m/s, in the mean over directions. With no isotropic transition, no gap, penetration depth or coherence length is given.", "With an eighth of the points on the mesh for the Fermi surface, λ comes out 4% lower. The full mesh's density of states is within 3% of the converged one. The phonons' own mesh wasn't refined. At q = (0, 0, 0.5) and q = (0.5, 0, 0.5) in the reciprocal axes of the cell that is given, where a distortion would double the primitive cell, the phonons are merely interpolated, so an instability there could be missed. Correcting the interpolated phonons on a finer mesh of k-points moves λ by an estimated 16%, so it is rougher than usual.", "The remaining notes are on the crystal's structure and ground state.", "Learned potentials relaxed some other structures of this formula and put them higher, and DFT didn't calculate them, so one may still be lower.", "The ground state's bands, in r²SCAN, touch or overlap only slightly, and that functional can close a real gap."], "on_the_method": {"known_error": "In our tests on 39 superconductors it gave 0.3 to 5.5 times the measured transition temperature, and typically 1.3 times, on 20 its λ was typically 1.5 times the value inferred from experiment, and a few metals that hardly superconduct, or don't, got transitions of up to 12 K. Those runs had passed the checks that this one failed."}}, "run_times": {"this_property": ["r²SCAN single point, 2 runs (10 atoms): 8 s (98 k-points) and 15 s (900 k-points) on 4 vCPUs (Intel Xeon).", "r²SCAN relaxation (10 atoms, 363 k-points, 4 steps): 12 s on 4 vCPUs (Intel Xeon).", "r²SCAN DFPT electron–phonon coupling with its ground state, Boltzmann resistivity and Eliashberg equations (10 atoms, 432 k-points, 16-point q-mesh, 8,192-point fine k- and q-mesh): 32 min on 60 vCPUs (Intel Xeon).", "Together these used 32 vCPU-hours."]}}